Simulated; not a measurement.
{"formula": "Sr2Pd3InGa4", "space_group": "P-4m2", "property": "electric field gradients and quadrupole couplings", "method": {"name": "r²SCAN", "program": "our DFT code", "known_error": "In our tests on 74 crystals, 83 quadrupole couplings of various elements lay typically 10% from the measured ones, and within 25% four times in five, though small ones can be far off."}, "notes": ["The gradients are for atoms at rest. Vzz is the tensor's principal value of largest size. A coupling is the size of eQVzz/h, for the isotope's tabulated quadrupole moment Q (Stone, IAEA, INDC(NDS)-0833, 2021). A site's number counts its element's sites in the structure's order.", "Spin–orbit coupling is left out, which can move the gradients at and beside In. In our tests it moved some heavy elements' by next to nothing, and Bi's in Bi₂Se₃ by over half."], "caution": "Some of these results are doubtful; see the notes after them.", "structure": {"cell": {"a": 4.389, "c": 10.825}, "sites": [["Sr", "2g", 0, 0.5, 0.2562], ["Pd", "1a", 0, 0, 0], ["Pd", "2g", 0, 0.5, 0.6205], ["In", "1b", 0.5, 0.5, 0], ["Ga", "1c", 0.5, 0.5, 0.5], ["Ga", "1d", 0, 0, 0.5], ["Ga", "2g", 0, 0.5, 0.8551]], "relaxed_in": "r²SCAN", "starting_structure": "a calculated one from the Alexandria database"}, "values": {"sites": {"Sr": {"Vzz_1e21_V_per_m2": 2.3, "asymmetry": 0.5, "isotope": "87Sr", "quadrupole_coupling_size_MHz": 17.0, "highest_NQR_line_MHz": 2.77}, "Pd1": {"Vzz_1e21_V_per_m2": 1.76, "asymmetry": 0.0, "isotope": "105Pd", "quadrupole_coupling_size_MHz": 28.0, "highest_NQR_line_MHz": 8.41}, "Pd2": {"Vzz_1e21_V_per_m2": -3.16, "asymmetry": 0.06, "isotope": "105Pd", "quadrupole_coupling_size_MHz": 50.4, "highest_NQR_line_MHz": 15.1}, "In": {"Vzz_1e21_V_per_m2": -5.19, "asymmetry": 0.0, "isotope": "115In", "quadrupole_coupling_size_MHz": 96.9, "highest_NQR_line_MHz": 16.2}, "Ga1": {"Vzz_1e21_V_per_m2": -1.1, "asymmetry": 0.0, "Vzz_axis": "along c", "isotope": "69Ga", "quadrupole_coupling_size_MHz": 4.54, "highest_NQR_line_MHz": 2.27}, "Ga2": {"Vzz_1e21_V_per_m2": -1.62, "asymmetry": 0.0, "Vzz_axis": "along c", "isotope": "69Ga", "quadrupole_coupling_size_MHz": 6.71, "highest_NQR_line_MHz": 3.35}, "Ga3": {"Vzz_1e21_V_per_m2": -2.02, "asymmetry": 0.85, "Vzz_axis": "along c (towards a neighbouring Pd)", "isotope": "69Ga", "quadrupole_coupling_size_MHz": 8.37, "highest_NQR_line_MHz": 4.66}}}, "ground_state": {"method": "r²SCAN", "program": "our DFT code", "energy_above_hull_meV_per_atom": 49, "magnetic_order": "none"}, "notes_on_the_results": {"notes": ["By Löwdin's projections, Ga1's p orbital along the axis of Vzz holds 0.75 electrons, and the two across it 0.67 each on average; Ga2's p orbital along the axis of Vzz holds 0.74 electrons, and the two across it 0.67 each on average; Ga3's p orbital along the axis of Vzz holds 0.74 electrons, and the two across it 0.74 each on average. These counts move charge from anions to cations, so they compare only between sites with like neighbours, and to about 0.03 electron. In our tests an imbalance of under 0.2 electron followed the gradient poorly.", "The gradient at Pd1 and Pd2 is what is left of large parts that cancel. In our repeats of gradients over 0.3 × 10²¹ V/m² that passed our other checks, our DFT code's and VASP's sizes differed by over a quarter at 3 of 36 sites of Pd and 12 of 55 of Pt.", "At Sr, Pd1, Pd2 and In, a coarser mesh of k-points may change the gradient by up to a quarter, or by 0.04 × 10²¹ V/m² where it is small.", "Where the asymmetry is near 1, Vzz's sign and axis say little."]}, "run_times": {"this_property": ["Our DFT code, r²SCAN single point with electric field gradients, 2 runs (10 atoms): 21 s (968 k-points) and 30 s (1,960 k-points) on 16 vCPUs (AMD EPYC).", "Our DFT code, r²SCAN single point (10 atoms, 432 k-points): 47 s on 4 vCPUs (AMD EPYC).", "Together these used 17 vCPU-minutes."]}}